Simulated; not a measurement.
{"formula": "Sb8Se9S3", "space_group": "P-1", "property": "spin–orbit splittings at the band edges", "method": {"name": "r²SCAN with spin–orbit coupling", "program": "dft", "known_error": "In our tests on 11 semiconductors with no atom heavier than tellurium, r²SCAN's split-off energies were typically 5% under the measured ones (in Carrier and Wei, arXiv:cond-mat/0403409), while its gaps are usually too narrow, and its spin splittings have had only one test against measurement (Sakano et al., arXiv:1205.3005)."}, "notes": ["The bands, and so the gap, were made self-consistent with spin–orbit coupling, with no atom moved.", "The crystal has an inversion, which with time reversal keeps every level twofold, so no band's spins are split.", "Coordinates of k are in the reciprocal axes of the conventional cell.", "The remaining notes are on the crystal's structure and ground state.", "Without spin–orbit coupling, a narrow gap in r²SCAN+rVV10 of a compound of Sb, Te, Hg or Tl can be too wide as well as too narrow."], "values": {"r²SCAN_gap_without_the_coupling_eV": 1.18, "r²SCAN_gap_with_the_coupling_eV": 1.11, "valence_top_at": "near k = (0, 0.13, −0.42)", "conduction_bottom_at": "near k = (0, 0.31, −0.04)", "valence_spin_splitting_meV": 0, "valence_spin_splitting_coefficient_α_eV_Å": 0, "conduction_spin_splitting_meV": 0, "conduction_spin_splitting_coefficient_α_eV_Å": 0}, "structure": {"cell": {"a": 7.898, "b": 11.54, "c": 12.559, "alpha": 90.37, "beta": 108.2, "gamma": 90.02}, "sites": [["Sb", "2i", 0.0493, 0.0288, 0.3581], ["Sb", "2i", 0.1053, 0.171, 0.9699], ["Sb", "2i", 0.1381, 0.6721, 0.5292], ["Sb", "2i", 0.1985, 0.5413, 0.1464], ["Sb", "2i", 0.3139, 0.4683, 0.8601], ["Sb", "2i", 0.3562, 0.3255, 0.4668], ["Sb", "2i", 0.3852, 0.8298, 0.0282], ["Sb", "2i", 0.4452, 0.9642, 0.6465], ["Se", "2i", 0.0241, 0.306, 0.7915], ["Se", "2i", 0.0596, 0.4459, 0.3689], ["Se", "2i", 0.098, 0.6306, 0.9469], ["Se", "2i", 0.2277, 0.8086, 0.7103], ["Se", "2i", 0.2669, 0.1867, 0.2876], ["Se", "2i", 0.3109, 0.0521, 0.8715], ["Se", "2i", 0.3503, 0.8682, 0.4486], ["Se", "2i", 0.4382, 0.5566, 0.6272], ["Se", "2i", 0.4806, 0.6962, 0.2111], ["S", "2i", 0.1478, 0.1194, 0.5452], ["S", "2i", 0.1834, 0.9383, 0.1169], ["S", "2i", 0.3996, 0.382, 0.0477]], "relaxed_in": "r²SCAN+rVV10", "starting_structure": "an ordered model of a disordered alloy, made by putting other elements into a structure from the Materials Project or the Crystallography Open Database and relaxing it with the learned potential PET-OMat"}, "ground_state": {"method": "r²SCAN+rVV10", "program": "dft", "energy_above_hull_meV_per_atom": 3, "magnetic_order": "none"}, "notes_on_the_results": {"notes": ["Without the coupling, neither edge is a threefold level that lies clear of the other bands, so no split-off energy is given."]}, "run_times": {"this_property": ["r²SCAN single point, 2 runs (40 atoms): 44 s (12 k-points) and 79 s (40 k-points) on 4 vCPUs.", "r²SCAN single point with band energies, 3 runs (40 atoms, 12 k-points): from 31 s (bands at 28 k-points) to 71 s (bands at 29 k-points) on 16 vCPUs, summing to 2.6 min.", "r²SCAN single point with band energies (40 atoms, 12 k-points, bands at 15 k-points): 45 s on 4 vCPUs (AMD EPYC 9R45).", "r²SCAN+SOC single point with band energies (40 atoms, 12 k-points, with a search for the band edges over many further k-points): 1.7 min on 16 vCPUs (AMD EPYC).", "Together these used 80 vCPU-minutes."]}}